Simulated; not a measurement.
{"formula": "PtSnSb", "space_group": "P2_1/c", "property": "Mössbauer parameters", "of": {"nucleus": "121Sb"}, "method": {"name": "r²SCAN", "program": "dft", "known_error": "In our tests its isomer shifts missed 16 measured ones by 0.5 mm/s on average, and its quadrupole couplings missed 83 measured ones of various elements, three of them Sb's, by 10% in the median."}, "notes": ["The parameters are for atoms at rest. Velocities are for the γ ray of 37.13 keV. The coupling is eQVzz, for the ground level's tabulated quadrupole moment Q of −543 mb (Stone, IAEA, INDC(NDS)-0833, 2021).", "The isomer shift is against InSb, from the density at the nucleus by a straight line that is fitted to the measured shifts of 16 sites. In our tests that line put InSb itself at +0.47 mm/s, and not at zero. How well it ranks similar crystals hasn't been tested.", "Spin–orbit coupling is left out, which can move the gradients at and beside Pt, Sn and Sb. In our tests it moved some heavy elements' by next to nothing, and Bi's in Bi₂Se₃ by over half.", "Where the asymmetry is near 1, the signs and Vzz's axis say little."], "values": {"sites": {"Sb": {"isomer_shift_mm_per_s": -0.42, "quadrupole_coupling_mm_per_s": 4.37, "Vzz_1e21_V_per_m2": -9.98, "asymmetry": 0.87, "Vzz_axis": "at 29° to its shortest bond (to Pt)"}}}, "structure": {"cell": {"a": 6.68, "b": 6.737, "c": 6.692, "beta": 110.29}, "sites": [["Pt", "4e", 0.2441, 0.0015, 0.2467], ["Sn", "4e", 0.3529, 0.6429, 0.1451], ["Sb", "4e", 0.1539, 0.1344, 0.8473]], "relaxed_in": "r²SCAN", "starting_structure": "a calculated one from the Alexandria database"}, "ground_state": {"method": "r²SCAN", "program": "dft", "energy_above_hull_meV_per_atom": 0, "magnetic_order": "none"}, "notes_on_the_results": {"notes": ["By Löwdin's projections, Sb's valence shell holds 1.69 s and 3.28 p electrons, of which the p orbital along the axis of Vzz holds 1.14 electrons, and the two across it 1.07 each on average. These counts move charge from anions to cations, so they compare only between sites with like neighbours, and to about 0.03 electron. In our tests an imbalance of under 0.2 electron followed the gradient poorly. In a few test crystals an s electron was worth about −19 mm/s of shift, and a p electron +1."]}, "run_times": {"this_property": ["r²SCAN single point with electric field gradients, 2 runs (12 atoms): 15 s (336 k-points) and 23 s (650 k-points) on 16 vCPUs (AMD EPYC).", "r²SCAN single point (12 atoms, 336 k-points): 24 s on 16 vCPUs (AMD EPYC).", "Together these used 17 vCPU-minutes."]}}